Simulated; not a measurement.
{"property": "migration barrier, by several methods", "host": "HfO2", "host_structure": "polar orthorhombic", "defect": "interstitial Cu", "charge": 2, "unpaired_electrons": 1, "definition": "The highest point of the lowest path that was found on which the guest can travel without end in at least one direction, counted from the defect's lowest form (a form is a relaxed local minimum), at a fixed charge and spin. As for diffusion in equilibrium, the path needn't pass through that form, though a guest that starts there has to get out of it first. The guest may take a host atom's site while that atom stays beside it (within 3.3 Å for the lowest form, unless the path has a lower one, and about 4.7 Å on the way, or 0.3 Å more in the larger cell). It leaves out the energy to form the defect, and any trapping at others. That path is r²SCAN's, for travel along [0 0 1]. A rough first look in r²SCAN tried the charges +2, +1 and 0. This one was taken as the lowest of those over part of the gap. It needn't be the stable one at a given Fermi level.", "in_every_method": "The structures are r²SCAN's, in fixed supercells on the host's r²SCAN lattice, and the other methods' values are at those. A method shares the doubts of those that it builds on. There is no zero-point, thermal or spin–orbit term, and the two functionals have no added dispersion term. The number of unpaired electrons is held. A charged cell has a uniform background, and no correction, which would nearly cancel in a barrier.", "check_against_measurements": "The only measured barriers of interstitials in oxides were of H, Li and He in TiO₂, SnO₂ and In₂O₃. The methods agreed far better with each other than with those. The search can miss a lower form or path, which no later method would mend, and a measured barrier can include trapping or be along a harder direction.", "methods": [{"method": "r²SCAN", "program": "dft", "how": "Plane-wave PAW DFT, on the host's r²SCAN lattice, with the supercell fixed and all atoms free. Forms were relaxed from many starts and joined by climbing-image elastic bands, in r²SCAN at 420 eV, in 96 sites with one mean-value k-point. The search then went on from its low forms and hops in 288 sites with the Γ point. In all it took 95 relaxations and 55 bands in r²SCAN. r²SCAN's barrier is from single points on the deciding structures, at 520 eV with one mean-value k-point. Those runs were made earlier, and aren't among the times below.", "known_error": "It missed 5 measured barriers in oxides by 0.42 eV on average (at worst 1.16 too low).", "barrier_eV": 1.83}, {"method": "HSE06", "program": "dft", "how": "r²SCAN's value, plus the change from r²SCAN to HSE06 in self-consistent single points, in 96 sites at 520 eV with one mean-value k-point.", "known_error": "It missed 5 measured barriers in oxides by 0.44 eV on average (at worst 1.17 too low).", "barrier_eV": 2.0}, {"method": "RPA+ on r²SCAN's orbitals", "program": "dft", "how": "r²SCAN's value, plus the change from r²SCAN to exact exchange with random-phase correlation and a local short-range correction, evaluated once on r²SCAN's orbitals. That is for the whole cell of 96 sites at 500 eV, without the cores' correlation, at the one k-point (½, ½, 0).", "known_error": "It missed 5 measured barriers in oxides by 0.47 eV on average (at worst 1.16 too low). Another k-point moved its change by up to 0.24 eV in a test with a small gap, and by 0.03 or less in four others.", "barrier_eV": 1.91, "each_run_with_its_scf": ["45.4 minutes on 60 vCPUs, with 56 GiB", "48.3 minutes on 60 vCPUs, with 55 GiB"]}, {"method": "RPA+ on HSE06's orbitals", "program": "dft", "how": "HSE06's value, plus the change from HSE06 to exact exchange with random-phase correlation and a local short-range correction, evaluated once on HSE06's orbitals. That is for the whole cell of 96 sites at 500 eV, without the cores' correlation, at the one k-point (½, ½, 0).", "known_error": "It missed 5 measured barriers in oxides by 0.47 eV on average (at worst 1.16 too low). Other k-points moved its change by up to 0.05 eV in five hops in Si and Ge.", "barrier_eV": 1.97, "each_run_with_its_scf": ["56.6 minutes on 60 vCPUs, with 76 GiB", "116.2 minutes on 60 vCPUs, with 76 GiB"]}, {"method": "CCSD(T) embedded in RPA+", "program": "dft", "how": "The value in RPA+ on HSE06's orbitals, plus the change when coupled cluster with singles, doubles and perturbative triples replaces it for 57 electrons on and around 1 Cu and 5 O, in the same cell and at the same k-point. It keeps about 8 to 11 virtual natural orbitals for each occupied one, with an MP2 correction for more. The rest of the crystal stays in RPA+.", "known_error": "It missed 5 measured barriers in oxides by 0.46 eV on average (at worst 1.13 too low). A larger region or more virtual orbitals moved it by up to 0.03 eV in five simple closed-shell hops.", "barrier_eV": 2.03, "each_run_with_its_scf_and_rpa": ["242.0 minutes on 60 vCPUs, with 94 GiB", "229.8 minutes on 60 vCPUs, with 93 GiB"]}], "warnings_in_those_runs": {"correlation_precision": "With these settings, the correlated method runs partly below double precision."}, "structures": {"about": "r²SCAN's places in the smaller cell, in Å, of the atoms near the change, at the minimum and then at the saddle, where like atoms are paired by nearness. The saddle needn't lie beside the minimum, so the arrows needn't show a single hop, and an atom's periodic image may be nearer to the guest than the place that is shown. A star marks CCSD(T)'s region.", "unit_cell_ang": [[5.246, 0.0, 0.0], [0.0, 5.03, 0.0], [0.0, 0.0, 5.059]], "supercell_ang": [[10.493, 0.0, 0.0], [5.246, 10.061, 0.0], [5.246, 0.0, 10.118]], "atoms": ["Cu* 0.00 0.00 0.00 → -0.79 -0.27 1.06", "O* -0.06 -1.31 1.47 → 0.09 -1.60 1.84", "O* -0.92 1.27 1.03 → -1.10 1.48 0.83", "O* 1.31 -0.83 -1.00 → 1.19 -0.67 -0.82", "O* -2.81 -0.71 1.59 → -2.59 -0.70 1.59", "O* -0.59 1.20 -1.43 → -0.72 1.28 -1.56", "O -1.39 -1.42 -0.88 → -1.37 -1.36 -0.82", "Hf -2.50 0.28 -0.23 → -2.48 0.43 -0.52", "Hf 0.83 0.31 2.48 → 1.07 0.25 2.61", "O 1.75 1.65 1.08 → 1.71 1.63 1.11", "Hf 0.42 -2.60 -0.27 → 0.45 -2.48 -0.25", "Hf 0.42 2.74 -0.19 → 0.38 2.65 -0.23", "Hf -1.90 -2.38 2.28 → -1.90 -2.53 2.37", "O -0.62 1.32 3.59 → -0.56 1.27 3.48", "O 1.98 1.61 -1.48 → 1.92 1.68 -1.47", "Hf 0.78 0.31 -2.85 → 0.74 0.32 -2.74", "O 2.51 -0.69 1.63 → 2.60 -0.72 1.66", "Hf 3.07 0.30 -0.20 → 3.00 0.31 -0.21"]}, "run_times": ["r²SCAN single point, in the DFT code, 2 runs (97 atoms): 28 s each on 16 vCPUs (AMD EPYC).", "HSE06 single point, in the DFT code, 2 runs (97 atoms): 225 to 273 s each on 16 vCPUs (AMD EPYC).", "RPA+ single point on r²SCAN's orbitals, in the DFT code, 2 runs (97 atoms): 2,727 to 2,896 s each on 60 vCPUs (AMD EPYC).", "RPA+ single point on HSE06's orbitals, in the DFT code, 2 runs (97 atoms): 3,399 to 6,970 s each on 60 vCPUs (AMD EPYC, Intel Xeon).", "CCSD(T) within RPA+ single point on HSE06's orbitals, in the DFT code, 2 runs (97 atoms): 13,788 to 14,523 s each on 60 vCPUs (Intel Xeon)."]}